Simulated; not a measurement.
{"material": "P6₃/mmc BN(0001) on Fm-3m Ag(111)", "what": "A dielectric film's permittivity, and the inverse capacitance of its ideal interface, calculated in r²SCAN+rVV10", "check_against_measurements": "The interface capacitance from this method failed its check against measurements, so it is only an ideal, abrupt interface's and shouldn't be taken for a real device's. On six measured capacitors it did worse than guessing, being about 60 m²/F too low for two of amorphous Al₂O₃, for which sapphire stood in, and from 7 too low to 9 too high for the others. The permittivities were far better than guessing, but also missed the bars that were set beforehand: the static one through a few crystals with soft modes, and the electronic one narrowly.", "cell": {"method": "Both lattices are from r²SCAN+rVV10 in VASP, and the electrode is strained to fit the film. This is the pair's smallest fit, whose faces needn't be those that would grow. The learned potential PET-MAD, with D3's dispersion, relaxed 32 placings and chose the endings and how the two lie. r²SCAN+rVV10 in our DFT code then relaxed the stack to 0.01 eV/Å, within any symmetry that it nearly had, and with the electrode's last 3 Å held where that potential left it. The DFT runs have no spin. It wasn't searched for unstable modes, and nothing tests whether the two would react.", "film": {"bulk_lattice_lengths_A": [2.502, 2.502, 6.471], "atoms": 64, "thickness_between_outer_atoms_A": 22.9, "plane_at_the_interface_before_relaxing": "4 B and 4 N"}, "electrode": {"bulk_lattice_lengths_A": [4.083, 4.083, 4.083], "atoms": 15, "thickness_between_outer_atoms_A": 9.4, "plane_at_the_interface_before_relaxing": "3 Ag", "strain_in_the_plane": "+0.1% and +0.1%"}, "shortest_distance_across": "3.33 Å, from the electrode's Ag to the film's N"}, "definitions": "The permittivity is along the film's normal. For a film of thickness t, 1/C per area is t/(ε ε₀) plus this one interface's inverse capacitance, and a capacitor's other interface adds its own. t counts from where the film would begin if all its atoms had the density of its middle, and each Å by which that plane is moved into the film adds 11.29/ε m²/F. A negative value only means that the film acts thinner than t. The added oxide thickness is the same quantity in Å of SiO₂. The electrode's imperfect screening is included. A small part of that, the Fermi level's rise within its bands, was worked out from its levels outside the program. Here t counts from 1.65 Å above the electrode's highest atom. Our DFT code's own output counts t from the input's dielectric_boundary, midway between the two sides, and lacks that small part, so it prints another value.", "with_relaxed_ions": {"method": "r²SCAN+rVV10, on 6×6 k-points with 0.15 eV of Gaussian smearing. A charged sheet over the film draws in 3×10¹² electrons per cm², and the values come from a straight line through the potential's change in the film. The ions relax in its field, at 0 K, with the film free along its normal and in shear but clamped in its plane. Constant forces cancel those that the first relaxation left.", "program": "Our DFT code (PAW, 500 eV)", "known_error": "The permittivity was a median of 4% from measurements at room temperature, on 39 crystals, but four of the five measured above 30 came out 18 to 110% too high. The inverse capacitance failed its check, and in trials on about 40 stacks a thicker film, a tighter relaxation or an electrode's finer k-mesh moved it by up to 0.8 m²/F, but for one that then fell into another structure.", "errors_from_the_lines_bend_and_any_leak_alone": {"permittivity": 0.007, "inverse_capacitance_m2_per_F": 0.09}, "static_permittivity": 3.23, "inverse_interface_capacitance_m2_per_F": 1.0, "added_oxide_thickness_A": 0.4}, "with_frozen_ions": {"method": "r²SCAN+rVV10, on 6×6 k-points with 0.15 eV of Gaussian smearing. A charged sheet over the film draws in 3×10¹² electrons per cm², and the values come from a straight line through the potential's change in the film. The ions are frozen.", "program": "Our DFT code (PAW, 500 eV)", "known_error": "The permittivity was 5% too high on average, against 36 measured crystals. This inverse capacitance wasn't compared with measurements. A k-mesh twice as fine moved it by up to 0.3 m²/F on ten electrodes. VASP repeated it within 0.5 on five of the six stacks that had a value in both codes.", "errors_from_the_lines_bend_and_any_leak_alone": {"permittivity": 0.004, "inverse_capacitance_m2_per_F": 0.08}, "electronic_permittivity": 2.72, "inverse_interface_capacitance_m2_per_F": 2.3, "added_oxide_thickness_A": 0.8}, "bulk_crystal": {"method": "The dielectric response of the film's bulk crystal in r²SCAN+rVV10, along the film's normal, at 0 K and in a fixed cell", "program": "our DFT code", "known_error": "Against measurements, the electronic value was 5% too high on average (41 crystals). The static one was a median of 5% off (43), but up to 60% too high where a mode is soft, and over three times too high in rutile.", "pressure_at_this_lattice_GPa": -0.4, "static_permittivity": 3.34, "electronic_permittivity": 2.77}, "structure": {"about": "As relaxed above. The first 64 atoms are the film's.", "cell_in_the_plane_A": [[5.005, 0.0], [-2.502, 4.334]], "symbols": "B N B N B N B N B N B N B N B N B N B N B N B N B N B N B N B N B N B N B N B N B N B N B N B N B N B N B N B N B N B N B N B N Ag Ag Ag Ag Ag Ag Ag Ag Ag Ag Ag Ag Ag Ag Ag", "positions_A": "0.02 2.03 41.62; 1.28 1.31 41.62; 1.29 1.31 38.34; 0.03 2.03 38.34; 0.05 2.02 35.07; 1.30 1.30 35.07; 1.31 1.27 31.79; 0.06 2.00 31.79; 0.09 1.97 28.51; 1.34 1.25 28.51; 1.35 1.22 25.23; 0.10 1.94 25.23; 0.11 1.92 21.96; 1.36 1.20 21.96; 1.37 1.19 18.68; 0.12 1.91 18.69; -1.23 4.20 41.62; 0.02 3.48 41.62; 0.03 3.47 38.34; -1.22 4.20 38.34; -1.20 4.19 35.07; 0.05 3.46 35.07; 0.06 3.44 31.79; -1.19 4.16 31.79; -1.16 4.14 28.51; 0.09 3.42 28.51; 0.10 3.39 25.23; -1.15 4.11 25.23; -1.14 4.09 21.96; 0.11 3.37 21.96; 0.12 3.36 18.68; -1.13 4.08 18.69; 2.53 2.03 41.62; 3.78 1.31 41.62; 3.79 1.31 38.34; 2.54 2.03 38.34; 2.55 2.02 35.07; 3.80 1.30 35.07; 3.82 1.27 31.79; 2.57 2.00 31.79; 2.59 1.97 28.51; 3.84 1.25 28.51; 3.86 1.22 25.23; 2.60 1.94 25.23; 2.61 1.92 21.96; 3.87 1.20 21.96; 3.87 1.19 18.68; 2.62 1.91 18.68; 1.28 4.20 41.62; 2.53 3.48 41.62; 2.54 3.47 38.34; 1.29 4.20 38.34; 1.30 4.19 35.07; 2.55 3.46 35.07; 2.57 3.44 31.79; 1.31 4.16 31.79; 1.34 4.14 28.51; 2.59 3.42 28.51; 2.60 3.39 25.23; 1.35 4.11 25.23; 1.36 4.09 21.96; 2.61 3.37 21.96; 2.62 3.36 18.68; 1.37 4.08 18.69; 1.35 0.57 6.00; 2.19 2.01 8.36; 0.52 2.01 10.70; 1.35 0.57 13.04; 2.19 2.01 15.38; -1.15 2.02 6.00; -0.32 3.46 8.36; -1.98 3.46 10.70; -1.15 2.01 13.03; -0.31 3.46 15.37; 1.35 3.46 6.00; -0.32 0.57 8.36; 3.02 0.57 10.70; 1.35 3.46 13.04; -0.31 0.57 15.37"}, "run_times": ["structure search with the learned potential PET-MAD and D3 (79 atoms): 279 s on 16 vCPUs (AMD EPYC).", "r²SCAN+rVV10 relaxation of the stack in our DFT code (79 atoms): 388 s on 16 vCPUs (AMD EPYC).", "r²SCAN+rVV10 gating of the stack with frozen ions in our DFT code (79 atoms): 309 s on 16 vCPUs (AMD EPYC).", "r²SCAN+rVV10 gating of the stack with relaxed ions in our DFT code (79 atoms): 977 s on 16 vCPUs (AMD EPYC).", "r²SCAN+rVV10 dielectric response of the bulk crystal in our DFT code (4 atoms): 15 s on 16 vCPUs (AMD EPYC)."]}